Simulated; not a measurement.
{"formula": "Ca2PdAlO6", "space_group": "P2_1/c", "property": "orbital make-up of the electronic states", "method": {"name": "r²SCAN, with Löwdin's projections of the states", "program": "our DFT code", "known_error": "In our tests on 61 crystals, our DFT code and VASP agreed within 0.05 eV on a centre and 1 point on a share nine times in ten, but another choice of orbitals often changes a share by 10 to 60% of itself, and typically moves a centre by 0.1 eV, or by 0.3 for an early metal's d and 0.7 for a metal's p."}, "notes": ["Our DFT code projects the states on free atoms' orbitals, made orthogonal by Löwdin's method, and our own script averages over energy, so counts and shares are approximate.", "A shell's centre is the mean energy of the middle 80% of its filled states, over all its element's atoms, and its marks are the means around their 10% and 90% points. Its count includes its share of the bonds, so a formally empty shell has one too.", "What a shell has below the lowest energy that is counted, as in the 2s bands of N, O and F, is left out, so its count can be short.", "Energies are from the Fermi level, and states are counted down to −12 eV. A shell may have gaps between its marks, so its centre is a mean and needn't be a level. Weight in a distant band can pull a mark far out, and the centre too.", "Densities of states are of both spins, and are converged to about 5%, except beside narrow peaks and in dips. Those at the Fermi level are averaged over about 0.1 eV, so beside a steep edge they take in its tail.", "The rest of the states lies in shells that aren't named, such as most elements' outer s, or in no orbital, as between the atoms. Most metals' empty p shells aren't projected on, so their neighbours' counts and shares take in part of that weight.", "The empty d shell of Ca is projected on for the shares, and not for the counts.", "The d shell of Ca is wide enough to take in part of the neighbours' states, so its weight at the Fermi level can be too high."], "caution": "The crystal's structure or ground state is in some doubt; see the notes after the results.", "values": {"filled_shells": {"Pd 4d": {"electrons_per_atom": 7.7, "centre_eV": -4.3, "lower_mark_eV": -6.1, "upper_mark_eV": -0.6}, "Al 3p": {"electrons_per_atom": 0.6, "centre_eV": -4.09, "lower_mark_eV": -6.0, "upper_mark_eV": -1.5}, "O 2p": {"electrons_per_atom": 5.1, "centre_eV": -2.29, "lower_mark_eV": -5.4, "upper_mark_eV": -0.5}}, "states_at_the_fermi_level_per_eV_per_atom": 0.54, "mean_states_per_eV_per_atom_in_ranges_from_the_fermi_level": {"−1.5 to 0 eV": 0.95, "−0.3 to 0 eV": 0.8, "0 to 0.3 eV": 0.33, "0 to 1.5 eV": 0.067}, "shares_at_the_fermi_level_percent": {"O 2p": 74, "Pd 4d": 21, "Ca 3d": 2, "the rest": 2}, "states_at_the_fermi_level_per_eV_per_atom_of_its_element": {"Ca 3d": 0.063, "Pd 4d": 1.15, "Al 3p": 0.008, "O 2p": 0.67}}, "structure": {"cell": {"a": 5.308, "b": 5.387, "c": 9.193, "beta": 125.19}, "sites": [["Ca", "4e", 0.2394, 0.0485, 0.7498], ["Pd", "2a", 0, 0, 0], ["Al", "2d", 0.5, 0, 0.5], ["O", "4e", 0.1685, 0.2009, 0.4585], ["O", "4e", 0.2576, 0.7126, 0.457], ["O", "4e", 0.3376, 0.0173, 0.256]], "relaxed_in": "r²SCAN", "starting_structure": "a calculated one from the Alexandria database"}, "ground_state": {"method": "r²SCAN", "program": "our DFT code", "energy_above_hull_meV_per_atom": 75, "magnetic_order": "none", "kind_of_order_is_decided_in_this_method": false}, "notes_on_the_results": {"notes": ["Within 1.5 eV of the Fermi level the density of states, per eV and atom and averaged over about 0.1 eV, is highest (1.24) at −0.70 eV. It stays above half of that from −2.38 to −0.03 eV, which reaches beyond those 1.5 eV. Within 1.5 eV of the Fermi level it is lowest (0.000) at +1.10 eV.", "The remaining notes are on the crystal's structure and ground state.", "The magnetic order is undecided, since the lowest states are too close to rank with confidence."]}, "run_times": {"this_property": ["Our DFT code, r²SCAN single point with density of states, 2 runs (20 atoms, 245 k-points, 1,404-point k-mesh for the density of states): 49 to 64 s each on 16 vCPUs (AMD EPYC).", "Of these, the runs added for the analysis of the shells (methods run: r²SCAN) used 17 vCPU-minutes.", "Of these, the runs added for the analysis of the Fermi level (methods run: r²SCAN) used 13 vCPU-minutes.", "A calculation may also rest on runs that weren't added for it."]}}